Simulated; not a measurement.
{"formula": "AgNO2", "space_group": "Imm2", "property": "piezoelectric response", "method": {"name": "r²SCAN+rVV10, from the Berry phases and stresses of strained cells, the Born charges and the vibrations at Γ, at 0 K, with the response to a field in r²SCAN", "program": "dft", "known_error": "In our tests of r²SCAN on three crystals like wurtzite, d₃₃ was 2 to 20% from the measured one, and a soft crystal's coefficients, or those whose electrons' and atoms' parts largely cancel, can be much further off."}, "notes": ["The coefficients are the independent ones of one domain, in Voigt's notation, with x along a and y in the plane of a and b. e is for a held strain, and d for a free crystal.", "The remaining notes are on the crystal's structure and ground state.", "r²SCAN+rVV10 puts Cu's and Ag's filled d levels too high, so such a compound's gap is typically 0.8 to 1.5 eV too narrow, and can close."], "caution": "The crystal's structure or ground state is in some doubt; see the notes after the results.", "structure": {"cell": {"a": 3.159, "b": 6.336, "c": 5.115}, "sites": [["Ag", "2a", 0, 0, 0], ["N", "2a", 0, 0, 0.4414], ["O", "4d", 0, 0.1662, 0.5738]], "relaxed_in": "r²SCAN+rVV10", "starting_structure": "a measured one from the Crystallography Open Database"}, "values": {"largest_longitudinal_e_C_per_m2": null, "largest_longitudinal_d_pC_per_N": null, "largest_shear_d_pC_per_N": null, "size_of_hydrostatic_d_pC_per_N": null, "largest_longitudinal_g_mV_m_per_N": null, "largest_thickness_coupling_k2_percent": null, "largest_shear_thickness_coupling_k2_percent": null, "largest_clamped_film_e31f_C_per_m2": null, "largest_harvesting_figure_GPa": null, "e_C_per_m2": null, "d_pC_per_N": null}, "ground_state": {"method": "r²SCAN+rVV10", "program": "dft", "energy_above_hull_meV_per_atom": 103, "magnetic_order": "none"}, "notes_on_the_results": {"notes": ["No reliable coefficients were found. With the atoms free, the lowest eigenvalue of the elastic constants, which counts a shear's constant twice, is −4.8 GPa, and still −1.4 GPa with the vibrations and strains stiffened by their likely error, so in this method the structure is mechanically unstable. The lowest eigenvalue belongs to the strain ε₆, with x along a and y in the plane of a and b. What the strained cells gave in r²SCAN+rVV10 follows. Those numbers are for a cell that is held in this shape, and don't count as results. Elastic constants, with the atoms free and no field: C₁₁ = 39.9, C₁₂ = 29.5, C₁₃ = 25.1, C₂₂ = 65.5, C₂₃ = 58.2, C₃₃ = 168, C₄₄ = 15.7, C₅₅ = −1.9 and C₆₆ = −2.4 GPa. Piezoelectric stress coefficients, with x along a and y in the plane of a and b: e₁₅ = 1.49, e₂₄ = −0.06, e₃₁ = 0.00, e₃₂ = −0.02 and e₃₃ = 0.16 C/m².", "The remaining notes are on the crystal's structure and ground state.", "Its volume ends 9% smaller and its cell's a ends 10% shorter than in the measured structure from which it began, which is beyond the usual error.", "The crystal's strongest bonds, judged by their lengths, formed chains before its relaxation, and now form a three-dimensional network."]}, "run_times": {"this_property": ["r²SCAN+rVV10 finite-difference Γ-point phonons with their ground state (4 atoms, 288 k-points): 20 s on 16 vCPUs (AMD EPYC).", "r²SCAN DFPT permittivity and Born charges with their ground state (4 atoms, 288 k-points, further k-points of its own for the field's response): 52 s on 4 vCPUs (Intel Xeon).", "r²SCAN+rVV10 single point with Berry-phase polarisation, 7 runs (4 atoms, 11×11×11 k-mesh): 29 to 48 s each on 4 vCPUs (AMD EPYC), summing to 4.8 min.", "Together these used 28 vCPU-minutes."]}}